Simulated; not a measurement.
{"property": "binding energies and charge levels of a defect pair", "host": "monoclinic ZrO₂", "formula": "ZrO2", "space_group": "P2_1/c", "defect": "F on a site of O next to Mg on a site of Zr", "symbol": "F_O–Mg_Zr", "method": "The defects' values and the gaps are calculated by DFT, and not measured. The main ones are the hybrid HSE06's, with PBE0's and r²SCAN's beside them where those were obtained. The program is the DFT code, a plane-wave PAW code, at 420 eV, with one mean-value k-point in each supercell. In every functional the cell is held at r²SCAN's lattice, and the host's sites and the distances between them are r²SCAN's. At each charge r²SCAN relaxed many starts in the small cell (sites, bonds made or broken, spins and random moves), and the best of those in the main cell. HSE06 then relaxed the best few at the charges that might be stable, with further starts where a carrier might settle on one atom. PBE0, whose gap is wider, relaxed HSE06's lowest states again. Charged cells have Kumagai and Oba's correction (Phys. Rev. B 89, 195205), by our own code, with the static permittivity. Band edges are the perfect crystal's in the same functional, a hybrid's from a coarse mesh plus r²SCAN's change to a fine one, and they aren't shifted to the measured gap. As a check of the size, r²SCAN's lowest structures were relaxed again in the large cell. There is no spin–orbit coupling, dispersion term or vibrational energy. Each run's spin is collinear and fixed. Open shells with no net spin were tried only on dangling bonds in a covalent crystal, or where some moments had turned over by themselves. Holes on separate anions were mostly tried only with parallel spins, so their net spin is undecided.", "known_error": "Against 60 measured levels of pairs, most of them in Si and none a deep one in an oxide, this method's HSE06 missed by 0.09 eV on average and by at most 0.42, so close levels or spins may be in the wrong order, and 14 of the 60 came out metastable or at or beyond a band's edge. Against 18 measured binding energies HSE06 missed by 0.21 eV on average and by at most 0.74, nearly always binding too strongly. Other functionals' values weren't checked against measurements. Levels in wide-gap oxides and nitrides are probably less sure, since they move with the share of exact exchange. The large cell moved about 95% of r²SCAN's levels and bindings by 0.09 eV or less, though it tends to move a layered host's further. Searching 61 defects again, with three times the random moves, found a lower state in HSE06 for 5 of them, by 0.2 to 0.5 eV, and at 7 of 183 stable charges.", "definitions": "The two parts are nearest neighbours of their kinds of site, and an interstitial lies beside its partner or on an atom beside it. A binding energy is the separate parts' energy less the pair's, so it's positive where they attract. At a fixed charge the parts share it in the cheapest way that their counted states allow, which may leave a hole (h⁺) or an electron (e⁻) to the crystal. At a given Fermi level each has its own stable charge, and electrons come and go at that level. A neutral defect is the lowest of its neutral state and its charged ones with their carriers given to the crystal, at the band's edge or self-trapped. Each charge has the lowest sites, shape and spin that were found for it, so a level may join states on unlike sites. Levels are thermodynamic. Stable charges, structures and unlabelled values are HSE06's. A level at or just beyond an edge is of a localised state, and may lie inside the real gap, above all where HSE06's is too narrow. Another functional's values are for the same charges, from its own valence band, and may lie outside its own gap. They're left out where no such state was obtained in it, or its lowest isn't counted. A state isn't counted if a carrier has over 30% of its weight spread on the far half of the atoms, so shallow, hydrogen-like levels are missing, and such a donor or acceptor shows as charged across the gap. Nor is one in which the host breaks down at an extreme charge, by joining its anions with more holes than the parts bring or by further atoms leaving their sites, though most that have a milder charge's shape do count, as do most pairs with v_O at +2. Such states weren't searched in full. A state's energy is its cell's less the perfect cell's, with its electrons exchanged at the valence band's top and no reservoir for its atoms. Its nearest atoms are in Å from its middle. An atom's moment is the spin in its share of the cell, which can be a neighbour's dangling bond's. A small v is a vacancy.", "notes_with_values_in_HSE06_unless_they_name_another_method": ["Some of these results are doubtful; see the notes after them."], "band_gap_eV": {"HSE06": 5.21, "PBE0": 5.97, "r2SCAN": 4.16}, "binding_energies": {"at_fixed_charge": [{"reaction": "F_O(+1) + Mg_Zr(0) → F_O–Mg_Zr(+1)", "binding_eV": {"HSE06": 0.47, "PBE0": 0.47, "r2SCAN": 0.47, "r2SCAN_in_the_large_cell": 0.46}}, {"reaction": "F_O(+1) + Mg_Zr(-2) → F_O–Mg_Zr(-1)", "binding_eV": {"HSE06": 0.9, "PBE0": 0.9, "r2SCAN": 0.88, "r2SCAN_in_the_large_cell": 0.87}}], "by_fermi_level_in_HSE06": [{"fermi_level": "the host's own trapped hole's", "reaction": "F_O(+1) + Mg_Zr(+2) + 2 e⁻ → F_O–Mg_Zr(+1)", "doubt": "Undecided, since in HSE06 it would move by -0.5 eV with the rearranged states that aren't counted.", "binding_eV": {"HSE06": -0.08}}, {"fermi_level": "mid-gap", "reaction": "F_O(+1) + Mg_Zr(-2) → F_O–Mg_Zr(-1)", "binding_eV": {"HSE06": 0.9}}, {"fermi_level": "the conduction band's bottom", "reaction": "F_O(0) + Mg_Zr(-2) → F_O–Mg_Zr(-1) + e⁻", "binding_eV": {"HSE06": 0.76}}], "between_neutral_defects_in_HSE06": {"binding_eV": {"HSE06": 4.01}, "with_their_carriers_in_the_crystal": []}, "further_apart_in_r2SCAN": {"charge": -1, "about": "Some pairings beyond nearest neighbours, on the nearest pair's kinds of site, each relaxed once at its spin, with no search. A negative energy means that it's bound more strongly.", "pairings": [{"sites_apart_Å": 3.61, "energy_above_the_nearest_pair_eV": {"r2SCAN": 0.55}}, {"sites_apart_Å": 3.75, "energy_above_the_nearest_pair_eV": {"r2SCAN": 0.59}}, {"sites_apart_Å": 3.96, "energy_above_the_nearest_pair_eV": {"r2SCAN": 0.56}}, {"sites_apart_Å": 4.31, "energy_above_the_nearest_pair_eV": {"r2SCAN": 0.56}}, {"sites_apart_Å": 4.57, "energy_above_the_nearest_pair_eV": {"r2SCAN": 0.56}}, {"sites_apart_Å": 4.81, "energy_above_the_nearest_pair_eV": {"r2SCAN": 0.56}}, {"sites_apart_Å": 4.91, "energy_above_the_nearest_pair_eV": {"r2SCAN": 0.55}}, {"sites_apart_Å": 5.02, "energy_above_the_nearest_pair_eV": {"r2SCAN": 0.58}}]}}, "stable_charges_in_HSE06": [1, -1], "charge_transition_levels": [{"transition": "(+1/-1)", "above_valence_band_eV": {"HSE06": 1.14, "PBE0": 1.52, "r2SCAN": 0.36, "r2SCAN_in_the_large_cell": 0.36}, "below_conduction_band_in_HSE06_eV": 4.07}], "levels_of_metastable_charges_between": [{"transition": "(+1/0)", "above_valence_band_eV": {"HSE06": 1.53, "r2SCAN": 0.59}, "below_conduction_band_in_HSE06_eV": 3.68}, {"transition": "(0/-1)", "above_valence_band_eV": {"HSE06": 0.75, "r2SCAN": 0.12}, "below_conduction_band_in_HSE06_eV": 4.45}], "parts_alone": {"F_O": {"stable_charges_in_HSE06": [1, 0], "charge_transition_levels": [{"transition": "(+1/0)", "above_valence_band_eV": {"HSE06": 5.07, "PBE0": 5.48}, "below_conduction_band_in_HSE06_eV": 0.14}]}, "Mg_Zr": {"stable_charges_in_HSE06": [2, 1, 0, -2], "charge_transition_levels": [{"transition": "(+2/+1)", "above_valence_band_eV": {"HSE06": 0.23, "PBE0": 0.61}, "below_conduction_band_in_HSE06_eV": 4.98}, {"transition": "(+1/0)", "above_valence_band_eV": {"HSE06": 0.66, "PBE0": 1.04}, "below_conduction_band_in_HSE06_eV": 4.55}, {"transition": "(0/-2)", "above_valence_band_eV": {"HSE06": 1.36, "PBE0": 1.74, "r2SCAN": 0.57, "r2SCAN_in_the_large_cell": 0.57}, "below_conduction_band_in_HSE06_eV": 3.85}], "levels_of_metastable_charges_between": [{"transition": "(0/-1)", "above_valence_band_eV": {"HSE06": 1.71, "PBE0": 2.09, "r2SCAN": 0.77, "r2SCAN_in_the_large_cell": 0.79}, "below_conduction_band_in_HSE06_eV": 3.5}, {"transition": "(-1/-2)", "above_valence_band_eV": {"HSE06": 1.0, "PBE0": 1.39, "r2SCAN": 0.36, "r2SCAN_in_the_large_cell": 0.35}, "below_conduction_band_in_HSE06_eV": 4.2}]}}, "states": [{"method": "HSE06", "charge": 1, "stable_for_fermi_levels_eV": [0.0, 1.14], "net_spin_μB": 0, "structure": "One Mg lies on a 7-fold site of Zr, with 6 O at 2.04 to 2.29 Å and 1 F at 2.16 Å. One F lies on a 3-fold site of O, with 1 Mg at 2.16 Å, 2 Zr at 2.17 to 2.25 Å and 6 O at 2.52 to 2.79 Å. Those two atoms are 2.16 Å apart. Of the host's other atoms, these have drawn together: O–O from 2.80 to 1.46 Å. Of the host's other atoms, these have drawn apart: Zr–O from 2.16 to 3.08 Å.", "energy_eV": {"HSE06": 2024.437}, "of_which_Kumagai_Oba_correction_eV": -0.054, "nearest_atoms": ["Mg 0.93 -0.52 0.17", "F -0.93 0.52 -0.17", "O 1.44 0.87 1.58", "O -0.44 -2.04 0.02", "O 1.85 0.92 -1.10", "O 2.28 -1.80 -0.91", "Zr -2.25 2.05 0.64", "O 1.76 -1.76 1.82", "Zr -1.85 -0.22 -2.08", "O -0.33 -1.65 -1.38", "O -3.26 0.91 -1.05", "O -0.53 1.15 -2.77", "O -1.43 1.26 2.42", "O -0.50 3.07 0.87"], "next_state_found": {"method": "HSE06", "higher_by_eV": {"HSE06": 0.27}, "net_spin_μB": 0, "structure": "One Mg lies on a 7-fold site of Zr, with 1 F at 2.07 Å and 6 O at 2.12 to 2.41 Å. One F lies on a 3-fold site of O, with 1 Mg at 2.07 Å, 2 Zr at 2.14 to 2.26 Å and 6 O at 2.50 to 2.76 Å. Those two atoms are 2.07 Å apart. Of the host's other atoms, these have drawn together: O–O from 2.80 to 1.45 Å. Of the host's other atoms, these have drawn apart: Zr–O from 2.16 to 3.12 Å."}}, {"method": "HSE06", "charge": 0, "stable_for_fermi_levels_eV": null, "net_spin_μB": 1, "structure": "One Mg lies on a 7-fold site of Zr, with 1 F at 2.06 Å and 6 O at 2.14 to 2.45 Å. One F lies on a 3-fold site of O, with 1 Mg at 2.06 Å, 2 Zr at 2.16 to 2.26 Å and 6 O at 2.50 to 2.78 Å. Those two atoms are 2.06 Å apart. Its largest moments, in μB, are 0.88 on O.", "energy_eV": {"HSE06": 2025.963}, "of_which_Kumagai_Oba_correction_eV": 0}, {"method": "HSE06", "charge": -1, "stable_for_fermi_levels_eV": [1.14, 5.21], "net_spin_μB": 0, "structure": "One F lies on a 3-fold site of O, with 2 Zr at 2.16 to 2.26 Å, 1 Mg at 2.20 Å and 4 O at 2.56 to 2.78 Å. One Mg lies on a 7-fold site of Zr, with 6 O at 2.02 to 2.54 Å and 1 F at 2.20 Å. Those two atoms are 2.20 Å apart.", "energy_eV": {"HSE06": 2026.717}, "of_which_Kumagai_Oba_correction_eV": 0.213, "nearest_atoms": ["F -0.61 -0.81 0.42", "Mg 0.61 0.81 -0.42", "O -1.16 1.78 -0.60", "O -0.20 -0.05 -2.19", "O 1.75 2.27 -1.54", "Zr -2.39 -2.01 0.13", "O 1.31 2.15 1.14", "O 2.21 -0.46 -1.29", "Zr 0.22 -1.53 2.40", "O 1.73 -0.48 1.45", "O -1.53 -2.62 1.99", "O -1.02 -0.04 3.06", "O -1.11 -3.42 -0.60", "O -3.00 -0.50 -1.25", "O -3.41 -0.41 1.37", "O 1.25 -3.08 1.12"], "next_state_found": {"method": "HSE06", "higher_by_eV": {"HSE06": 0.08}, "net_spin_μB": 0, "structure": "One F lies on a 3-fold site of O, with 1 Mg at 2.07 Å, 2 Zr at 2.17 to 2.27 Å and 5 O at 2.50 to 2.79 Å. One Mg lies on a 7-fold site of Zr, with 1 F at 2.07 Å and 6 O at 2.08 to 2.37 Å. Those two atoms are 2.08 Å apart."}}], "search": {"charges_tried": [-3, -2, -1, 0, 1, 2], "r2SCAN_relaxations_in_the_small_cell": 372, "r2SCAN_relaxations_in_the_main_cell": 24, "HSE06_relaxations": 26}, "host_crystal": {"lattice": "relaxed in r²SCAN", "primitive_cell_Å": ["5.1540 0.0000 -0.0098", "0.0000 5.2256 0.0000", "-0.8618 0.0000 5.2606"], "atoms_Å": ["Zr 0.9036 0.2201 1.5249", "Zr 3.3885 5.0055 3.7259", "Zr 3.8195 2.8328 1.0956", "Zr 0.4727 2.3927 4.1552", "O -0.1904 3.8812 2.7459", "O 4.4826 1.3444 2.5049", "O 4.0516 1.2684 5.1352", "O 0.2405 3.9572 0.1156", "O 1.6574 0.8734 3.4432", "O 2.6348 4.3522 1.8076", "O 2.2039 3.4861 4.4379", "O 2.0883 1.7394 0.8129"], "static_permittivity_in_r2SCAN_xx_yy_zz": [22.5, 21.0, 16.8], "supercells": {"small": {"atoms": 72, "nearest_image_Å": 9.6}, "main": {"atoms": 144, "nearest_image_Å": 12.5, "matrix": [[-1, -2, -1], [1, -2, 1], [-2, 1, 1]], "k_point": [0.23, -0.23, 0.208]}, "large": {"atoms": 288, "nearest_image_Å": 16}}}, "notes_on_the_results": {"notes_with_values_in_HSE06_unless_they_name_another_method": ["F_O–Mg_Zr(+1) has more bonds between the host's anions than at -1, so its further holes may be held by the rearranged host as much as by the defect.", "F_O–Mg_Zr(+2) has a state in which atoms of the host have joined or left their sites to take the further holes, which isn't counted. It would lie under the less positive charges for a Fermi level below 0.66 eV.", "Mg_Zr(+2) has more bonds between the host's anions than at -2, so its further holes may be held by the rearranged host as much as by the defect.", "Mg_Zr(+1) has more bonds between the host's anions than at -2, so its further holes may be held by the rearranged host as much as by the defect.", "Mg_Zr(+1) has a state in which atoms of the host have joined or left their sites to take the further holes, which isn't counted. It would lie under the less positive charges for a Fermi level below 0.91 eV. The state that is given lies 0.25 eV above it.", "Mg_Zr(+2) has a state in which atoms of the host have joined or left their sites to take the further holes, which isn't counted. It would lie under the less positive charges for a Fermi level below 0.95 eV. The state that is given lies 1.01 eV above it.", "In HSE06 the host traps a hole by itself, 0.17 eV from the band's edge, so a further one that a defect holds no more than 0.05 eV deeper isn't counted."]}, "run_times": ["search of many r²SCAN relaxations, four at a time, in the small cell, 10 runs (72 atoms): 713 to 1,949 s each on 16 vCPUs (AMD EPYC).", "r²SCAN relaxation, in the main cell, 33 runs: 39 to 396 s each on 8 vCPUs (AMD EPYC, Intel Xeon).", "HSE06 band edges, in the primitive cell (12 atoms): 15 s on 32 vCPUs (AMD EPYC).", "r²SCAN band edges, in the primitive cell, 2 runs (12 atoms): 4 to 33 s each on 32 vCPUs (AMD EPYC).", "HSE06 relaxation, in the main cell, 27 runs: 6 to 43 s each on one H100.", "r²SCAN relaxation, in the large cell, 3 runs: 4 to 6 s each on one H100.", "PBE0 relaxation, in the main cell, 4 runs: 6 to 16 s each on one H100.", "PBE0 band edges, in the primitive cell (12 atoms): 13 s on 32 vCPUs (AMD EPYC)."]}